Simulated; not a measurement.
{"formula": "Sc3ZnN", "space_group": "Pm-3m", "property": "electric field gradients and quadrupole couplings", "method": {"name": "r²SCAN", "program": "dft", "known_error": "In our tests on 74 crystals, 83 quadrupole couplings of various elements lay typically 10% from the measured ones, and within 25% four times in five, though small ones can be far off."}, "notes": ["The gradients are for atoms at rest. Vzz is the tensor's principal value of largest size. A coupling is the size of eQVzz/h, for the isotope's tabulated quadrupole moment Q (Stone, IAEA, INDC(NDS)-0833, 2021)."], "caution": "The crystal's structure or ground state is in some doubt; see the notes after the results.", "values": {"sites": {"Sc": {"Vzz_1e21_V_per_m2": -6.81, "asymmetry": 0.0, "Vzz_axis": "along ⟨100⟩ (towards a neighbouring N)", "isotope": "45Sc", "quadrupole_coupling_size_MHz": 36.2, "highest_NQR_line_MHz": 7.76}, "Zn": {"Vzz_1e21_V_per_m2": 0.0}, "N": {"Vzz_1e21_V_per_m2": 0.0}}}, "structure": {"cell": {"a": 4.387}, "sites": [["Sc", "3c", 0, 0.5, 0.5], ["Zn", "1a", 0, 0, 0], ["N", "1b", 0.5, 0.5, 0.5]], "relaxed_in": "r²SCAN", "starting_structure": "a calculated one, made by putting other elements into a structure from the Materials Project or the Crystallography Open Database and relaxing it with the learned potential PET-OMat"}, "ground_state": {"method": "r²SCAN", "program": "dft", "energy_above_hull_meV_per_atom": 11, "magnetic_order": "none"}, "notes_on_the_results": {"notes": ["Among the atoms of Sc, Vzz lies along 3 different directions.", "The remaining notes are on the crystal's structure and ground state.", "The crystal lies 11 meV per atom above another structure of this formula, one from OQMD in space group R-3c."]}, "run_times": {"this_property": ["r²SCAN single point with electric field gradients, 2 runs (5 atoms): 4 s (2,000 k-points) and 5 s (4,394 k-points) on 4 vCPUs (AMD EPYC)."]}}